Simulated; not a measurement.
{"formula": "Tl3TmY2Te6", "space_group": "C2/m", "property": "refractive index and optical absorption", "method": {"name": "r²SCAN+rVV10 by independent particles, moved to HSE06's gap, without excitons, local fields, phonons or spin–orbit coupling", "program": "our DFT code", "known_error": "We have no test with 4f electrons held in the core, and in our tests on 54 other crystals with direct gaps over 1.2 eV, it missed the refractive index measured below the gap by 3% on average."}, "notes": ["If p, d or f levels of Tl and Te form a band edge, spin–orbit coupling mixes them, which can brighten a weak or forbidden transition, though not one that parity forbids. The 4f electrons of Tm are held in the core, so every transition from or to them is missing, and the real crystal can absorb light below these onsets.", "The onsets share the error of HSE06's gap. In our tests on six semiconductors with 4f electrons in the core, HSE06's gap was narrower than the measured one, mostly an edge of absorption, by 0.35 eV on average and by up to 0.6.", "Coordinates of k are in the reciprocal axes of the conventional cell.", "The remaining notes are on the crystal's structure and ground state.", "Tm is calculated as trivalent, with its 4f electrons held in the core, so their moment and levels are left out. Its PAW file is pslibrary's, regenerated with an added f projector that was set by agreement with VASP.", "Tm's empty 4f level may really lie below the conduction band, and narrow the gap.", "Without spin–orbit coupling, a narrow gap in r²SCAN+rVV10 of a compound of Sb, Te, Hg or Tl can be too wide as well as too narrow.", "With spin–orbit coupling a gap in r²SCAN+rVV10 is usually too narrow, so it needn't be nearer the real one than the gap without.", "The ground state's values with spin–orbit coupling are our DFT code's without it, plus the changes that VASP finds in r²SCAN, since our DFT code can't add it with our PAW files that hold 4f electrons in the core."], "caution": "Some of these results are doubtful; see the notes after them.", "structure": {"cell": {"a": 7.612, "b": 13.184, "c": 8.476, "beta": 107.41}, "sites": [["Tl", "2a", 0, 0, 0], ["Tl", "4g", 0, 0.3319, 0], ["Tm", "2d", 0, 0.5, 0.5], ["Y", "4h", 0, 0.1665, 0.5], ["Te", "4i", 0.2423, 0, 0.7153], ["Te", "8j", 0.2361, 0.3352, 0.7141]], "relaxed_in": "r²SCAN+rVV10", "starting_structure": "a calculated one from the Alexandria database"}, "values": {"refractive_index_at_long_wavelengths": 2.99, "electronic_permittivity": 8.93, "refractive_index_at_589_nm": 3.46, "refractive_index_at_589_nm_by_polarisation": {"along b": 3.43, "along a": 3.43, "perpendicular to the ab plane": 3.52}, "birefringence_at_long_wavelengths": 0.086, "birefringence_at_589_nm": 0.093, "abbe_number": null, "onset_of_direct_absorption_at_1_per_μm_eV": 2.41, "onset_above_band_gap_eV": 1.42, "onset_of_direct_absorption_at_10_per_μm_eV": 2.85, "direct_absorption_at_589_nm_per_μm": 0.08, "efficiency_of_an_ideal_solar_cell_0.5_μm_thick_by_direct_absorption_percent": 5.2}, "ground_state": {"method": "r²SCAN+rVV10", "program": "our DFT code", "energy_above_hull_meV_per_atom": 0, "magnetic_order_without_4f_moments": "none"}, "notes_on_the_results": {"notes": ["Every transition is moved up by 0.22 eV, which makes the least direct gap 1.59 eV, as in HSE06. The band gap in HSE06 is 0.99 eV, and without phonons nothing is absorbed between the two.", "The transition across r²SCAN+rVV10's least direct gap, at a point near k = (0, 0.1, 0.5), is forbidden or nearly so: its Kane energy 2|p|²/m is under 0.01 eV. The first transition at that point whose mean Kane energy is 1 eV or more lies 1.29 eV higher.", "Direct absorption that is under 1 per μm, but can still matter in a thick piece, begins at the least direct gap of 1.59 eV.", "The polarisations' onsets lie close together: their spread, from where one reaches 1 per μm to where all do, is 0.03 eV.", "Up to 9 eV, the mean ε₂, smoothed by 0.1 eV, has peaks of 14 at 3.2 eV, 20 at 4.2 eV and 3.2 at 7.5 eV.", "Light of 589 nm lies above the direct gap, so the index there is the real part of a complex one, which we haven't tested and which can change fast with the wavelength. The mean index rises by 0.5710 from 656 to 486 nm, for an Abbe number of 4.3, which doesn't count, since the crystal absorbs at or near those wavelengths.", "Sunlight (AM1.5G) offers 48.5 mA/cm² above the band gap of 0.99 eV, of which a film 500 nm thick on a mirror, with no reflection at its front, absorbs 8.5 by direct transitions. With only the radiative loss of a perfect absorber with that gap, a film's efficiency would be 5.2%. With so indirect a gap a real film also absorbs with a phonon's help, as silicon does, and could be far more efficient.", "Spin–orbit coupling, which is left out, narrows the least direct gap by an estimated 0.23 eV, and may move the onsets by as much. The absorption at 589 nm could then be much stronger.", "The remaining notes are on the crystal's structure and ground state.", "The ground state's band edges weren't searched for again with spin–orbit coupling, so its gap with that may be too wide."]}, "run_times": {"this_property": ["Our DFT code, HSE06 single point with band energies (12 atoms, 36 k-points, bands at 6 k-points): 2.5 min on 16 vCPUs (AMD EPYC).", "Our DFT code, r²SCAN+rVV10 single point with independent-particle optics (12 atoms, 100 k-points, 169 bands, k·p interpolation between the k-points): 1.7 min on 16 vCPUs (Intel Xeon).", "Our DFT code, r²SCAN+rVV10 single point with independent-particle optics (12 atoms, 100 k-points, 1 k-point for the optics, 36 empty bands): 11 s on 16 vCPUs (AMD EPYC).", "Together these used 71 vCPU-minutes."]}}